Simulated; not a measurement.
{"formula": "BaAg3F12", "space_group": "R-3c", "property": "magnetic ground state among collinear orders", "method": {"name": "r²SCAN", "program": "dft", "known_error": "On oxides and halides that come out as metals without a U in our tests, it told rightly whether a magnet has a net moment or is an antiferromagnet in 25 of 44, and gave moments to 32 of 38 that have no magnetic order. Its competing phases and elements may have used any of our builds. Put on one zero, their energies agreed within 0.13 meV per atom in nine of ten, but about one magnetic run in fifty ended in another state."}, "notes": ["The moments are spins alone, and a site's is that within a sphere whose radius is about 0.4 of its atom's shortest bond.", "A label such as F1 counts that element's sites, in the structure's order.", "Without a U, r²SCAN can turn an insulating oxide or halide with moments into a metal.", "r²SCAN can give a metal moments that are too large, or that the real one lacks, and can choose the wrong order."], "caution": "Some of these results are doubtful; see the notes after them.", "values": {"magnetic_order": "ferromagnetic", "kind_of_order_is_decided_in_this_method": false, "net_moment_μB_per_formula_unit": 1.0, "magnetisation_T": 0.05, "site_moments_μB": {"Ag": 0.06, "F1": 0.07, "F2": 0.06}, "spin_polarisation_at_fermi_level_percent": -99, "whole_band_gap_of_the_insulating_spin_eV": 2.33, "list_of_orders": [{"order": "parallel spins", "energy_meV_per_magnetic_atom": 0}, {"order": "no moments", "energy_meV_per_magnetic_atom": 17.7}]}, "structure": {"cell": {"a": 10.433, "c": 14.752}, "sites": [["Ag", "18e", 0.364, 0, 0.25], ["Ba", "6a", 0, 0, 0.25], ["F", "36f", 0.0284, 0.5097, 0.9167], ["F", "36f", 0.0836, 0.1834, 0.5892]], "relaxed_in": "r²SCAN", "starting_structure": "a calculated one from the Alexandria database"}, "ground_state": {"method": "r²SCAN", "program": "dft", "energy_above_hull_meV_per_atom": 54}, "notes_on_the_results": {"notes": ["A rougher run with slight opposed spins ended close enough in energy to parallel spins that those may not be the lowest, so the kind of order isn't decided.", "By their coarse meshes of k-points, the list's energies can be several meV off.", "The polarisation is averaged over about 0.1 eV, and is negative since it favours the minority spin.", "In a separate calculation of its elastic constants at 0 K, a strain lowered the structure's energy, so it came out mechanically unstable. These values are for it undistorted.", "This is the lowest state found from seven collinear starts. The list's distances and energies, per Ag, are from rougher runs with fewer k-points, on the structure relaxed from parallel spins. With the full k-points, and relaxed only where that promised a gain, the best other state lies 18.1 meV per Ag higher. One rougher run, whose opposed spins are slight within the atomic spheres, ended 6.1 meV per Ag above parallel spins, and isn't counted among the other states. So parallel spins may lead by less or not at all.", "The ground state's Fermi level lies less than 0.1 eV below a gap of about 2.0 eV, with 2 holes between them for every 32 atoms. It is a half-metal, with its gap in the majority spin."]}}